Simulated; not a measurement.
{"formula": "K2Cu2GeS4", "space_group": "P2/c", "property": "band gap", "method": {"name": "HSE06, without phonons or spin–orbit coupling, but for the values that name the coupling", "program": "dft", "known_error": "In our tests on 80 compounds of Cu or Ag, HSE06 missed the measured gap by 0.35 eV on average, and was usually too narrow."}, "notes": ["HSE06's band edges were sought on its k-mesh, at points where the ground state's bands lie at or near their edges, and where its own levels pointed to a narrower gap. So a place that symmetry doesn't fix is usually taken from those bands, and is only rough.", "Coordinates of k are in the reciprocal axes of the conventional cell."], "values": {"band_gap_eV": 2.61, "gap_type": "indirect", "valence_top_at": "near k = (0.31, 0.29, −0.42)", "conduction_bottom_at": "Γ", "least_direct_gap_eV": 2.67, "least_direct_gap_at": "Γ", "band_gap_with_spin_orbit_eV": 2.6}, "measured": ["Measured on K2Cu2GeS4 (monoclinic): band gap 2.3 eV (single crystal)."], "structure": {"cell": {"a": 7.082, "b": 5.337, "c": 11.118, "beta": 112.91}, "sites": [["K", "2a", 0, 0, 0], ["K", "2e", 0, 0.4742, 0.25], ["Cu", "4g", 0.5009, 0.2474, 0.028], ["Ge", "2f", 0.5, 0.7472, 0.25], ["S", "4g", 0.2955, 0.0313, 0.821], ["S", "4g", 0.2967, 0.4749, 0.5775]], "relaxed_in": "r²SCAN", "starting_structure": "a calculated one from the Open Quantum Materials Database"}, "ground_state": {"method": "r²SCAN", "program": "dft", "energy_above_hull_meV_per_atom": 8, "band_gap_eV": 1.7, "magnetic_order": "none"}, "notes_on_the_results": {"notes": ["The gap with spin–orbit coupling is HSE06's, less the 0.01 eV that the coupling takes from the gap in r²SCAN on this structure."]}, "run_times": {"this_property": ["HSE06 single point with band energies (18 atoms, 32 k-points, bands at 5 k-points): 42 s on 16 vCPUs (AMD EPYC).", "r²SCAN+SOC single point with band energies (18 atoms, 32 k-points, with a search for the band edges over many further k-points): 24 s on 16 vCPUs (AMD EPYC).", "Together these used 18 vCPU-minutes.", "Of these, the runs added for a study of the band edges with spin–orbit coupling (methods run: r²SCAN+SOC) used 6.4 vCPU-minutes.", "A calculation may also rest on runs that weren't added for it."]}}